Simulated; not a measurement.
{"material": "amorphous Zr₄₆Y₂₂Hf₂₁Si₁₁ oxide", "family": "amorphous high-κ oxides", "design": {"base": "Zr", "second": "Hf", "second_percent": 21, "third": "Y", "third_percent": 22, "fourth": "Si", "fourth_percent": 11, "nitrogen": 0}, "nominal_atomic_percent": {"Hf": 7.27, "O": 65.4, "Si": 3.81, "Y": 7.61, "Zr": 15.92}, "method": "One cell of this glass, which learned potentials quenched from the melt and DFT then relaxed. One cell's values scatter about the glass's. Springs kept the hot anions from pairing. So fast a quench leaves more disorder than a real glass has, and the composition may really crystallise or unmix. VASP then calculated the cells in r²SCAN+rVV10 at one k-point, without spin. A cell counts as relaxed if no force is over 0.15 eV/Å. A learned potential proposes how the ions follow a strain or a field, and directions in which it slides are pinned. That can leave one cell's modulus a fifth too high. The moduli are Voigt's averages, an upper bound. Neighbours are counted within 1.32 times the cation's usual distance to its three nearest anions, and their means are over the cations. The mean bond length averages each kind of bond's median. The formation energy is from the elements' crystals and molecules, whose runs had their own cutoff and k-meshes, with no correction. The electrons' responses are plain r²SCAN's. The spectrum is of independent electrons on a finer mesh, with the empty bands raised by HSE06's shift. Tauc's line is fitted where α is 30,000 to 200,000 per cm, and no gap is given where it ends well below the cells' lowest transitions. The index is at 633 nm, from ε∞ in a finite field, with that spectrum's dispersion.", "check_against_measurements": {"summary": "Against measurements on dense films and bulk glasses of oxides and oxynitrides, this method's mean error, and its root-mean-square error in a change, were: density 1% low and 5% (45 cases); Young's modulus 18% low and 21% (29 cases); index 1% high and 3% (34 cases); dielectric constant κ 3% low and 37% (76 cases); Tauc gap 13% low and 23% (31 cases, and 1 with no value). Over amorphous materials of all sorts, they were 1% high and 2% for 50 bond lengths, and 1% high and 13% for 53 coordination numbers. No formation energy or thermal conductivity was compared.", "properties": {"density": {"bar": "met", "least_change_taken_as_resolved": "12%"}, "Young's modulus": {"bar": "missed, with an error in a change of 21% (23% among films), against a bar of 11% and 64% for predicting no change", "least_change_taken_as_resolved": "26%"}, "refractive index": {"bar": "missed, with an error in a change of 4.1% among films, against a bar of 3.5% and 19% for predicting no change", "least_change_taken_as_resolved": "7%"}, "dielectric constant κ": {"bar": "missed, with an error in a change of 37% (45% among films), against a bar of 15% and 90% for predicting no change", "least_change_taken_as_resolved": "57%"}, "Tauc gap": {"bar": "missed, with an error in a change of 23%, against a bar of 9% and 39% for predicting no change", "least_change_taken_as_resolved": "26%"}, "mean bond length": {"bar": "missed, with an error in a change of 2.7% among films, against a bar of 2% and 22% for predicting no change", "least_change_taken_as_resolved": "4%"}, "mean coordination number": {"bar": "missed, with an error in a change of 13% (15% among films), against a bar of 10% and 69% for predicting no change", "least_change_taken_as_resolved": "17%"}}}, "known_limit": "In the comparison with measurements, five of nine films with much La or Zr had a calculated κ of 1.6 to 1.8 times the measured one, though two of LaLuO₃ had a third too little. So a rise in κ that comes from adding either may not be real.", "atoms_in_the_cell": {"Hf": 8, "O": 66, "Si": 3, "Y": 8, "Zr": 16}, "density_g_per_cm3": 6.01, "youngs_modulus_gpa": 137.786, "mean_coordination": 6.143, "mean_bond_length_angstrom": 2.141, "formation_energy_ev_per_atom": -3.677, "static_dielectric_constant": 18.59, "refractive_index": 2.049, "tauc_gap_ev": 5.491, "bulk_modulus_gpa": 124.571, "shear_modulus_gpa": 52.364, "electronic_dielectric_constant": 4.075, "hse06_gap_between_levels_at_gamma_ev": 5.516, "failures": [], "structure_from_the_learned_potential": {"cubic_cell_side_angstrom": 10.95, "positions_angstrom": {"Hf": [[7.822, 8.659, 4.747], [2.266, 6.221, 5.937], [3.722, 1.439, 7.595], [8.15, 2.658, 5.799], [6.204, 7.786, 10.027], [5.231, 7.947, 7.046], [8.137, 6.551, 2.155], [10.755, 0.381, 4.309]], "O": [[3.761, 8.966, 2.055], [2.238, 0.215, 6.654], [2.016, 10.562, 0.723], [6.776, 2.367, 4.014], [4.062, 3.992, 0.773], [9.704, 3.945, 9.95], [1.952, 7.17, 0.915], [0.095, 6.093, 5.477], [0.384, 0.298, 8.944], [3.793, 6.378, 2.614], [9.447, 2.446, 7.449], [9.68, 6.145, 7.825], [0.606, 2.13, 5.274], [0.476, 0.945, 2.399], [7.016, 9.375, 6.774], [7.751, 0.12, 1.88], [2.043, 2.596, 8.093], [10.398, 10.916, 6.373], [2.368, 8.595, 9.702], [7.016, 6.269, 0.266], [3.047, 2.384, 3.101], [3.206, 8.644, 7.089], [9.723, 5.912, 0.926], [1.5, 6.295, 7.873], [8.97, 6.832, 3.995], [8.276, 0.112, 9.486], [9.614, 1.736, 0.467], [0.057, 6.961, 9.846], [9.601, 9.614, 4.078], [4.156, 0.211, 4.007], [6.81, 10.488, 4.59], [6.763, 7.959, 3.09], [7.058, 2.73, 0.887], [9.233, 8.093, 6.117], [4.841, 8.495, 5.021], [1.627, 10.295, 4.064], [4.576, 2.628, 8.995], [1.494, 4.832, 10.467], [7.181, 1.109, 6.751], [3.708, 5.152, 9.15], [9.149, 1.603, 4.249], [4.845, 10.901, 6.517], [1.123, 4.433, 2.198], [3.23, 0.172, 9.091], [8.138, 8.31, 9.579], [4.57, 2.772, 6.26], [1.973, 7.913, 4.983], [10.354, 9.702, 0.116], [4.299, 7.237, 0.108], [9.614, 3.562, 2.343], [5.129, 8.937, 8.842], [2.234, 4.797, 4.606], [7.317, 4.324, 6.654], [1.378, 2.376, 0.064], [0.276, 7.704, 2.719], [8.782, 8.263, 1.338], [0.138, 8.552, 7.808], [6.917, 6.941, 5.682], [6.216, 9.381, 0.4], [6.706, 5.175, 2.481], [6.9, 4.192, 9.643], [6.176, 6.604, 8.341], [4.293, 6.122, 6.333], [9.164, 4.237, 5.008], [4.416, 0.488, 1.401], [4.709, 4.235, 3.847]], "Si": [[6.415, 10.789, 6.155], [3.433, 7.497, 1.516], [0.062, 6.989, 8.224]], "Y": [[3.993, 9.985, 10.727], [5.729, 10.092, 2.588], [9.112, 9.722, 7.868], [8.274, 2.344, 9.652], [0.155, 4.017, 4.137], [5.427, 6.319, 4.134], [5.429, 4.498, 7.834], [8.674, 5.796, 9.786]], "Zr": [[2.632, 0.449, 2.485], [8.716, 5.921, 5.982], [6.073, 4.392, 0.637], [3.214, 9.722, 5.283], [10.873, 7.975, 4.572], [0.33, 1.628, 7.223], [10.809, 3.778, 0.677], [1.845, 9.804, 8.26], [2.851, 3.384, 9.932], [10.777, 7.799, 0.841], [2.437, 6.527, 9.892], [0.366, 0.565, 0.165], [3.054, 4.374, 2.621], [8.268, 2.044, 2.404], [4.794, 2.335, 4.349], [8.242, 9.959, 0.239]]}}, "structure_relaxed_by_dft": {"cubic_cell_side_angstrom": 10.94, "positions_angstrom": {"Hf": [[7.815, 8.65, 4.739], [2.258, 6.2, 5.928], [3.708, 1.445, 7.578], [8.134, 2.664, 5.775], [6.194, 7.776, 10.024], [5.241, 7.937, 7.038], [8.129, 6.538, 2.157], [10.739, 0.381, 4.307]], "O": [[3.741, 8.971, 2.077], [2.233, 0.216, 6.645], [2.013, 10.553, 0.715], [6.769, 2.375, 4.017], [4.045, 3.985, 0.77], [9.687, 3.945, 9.931], [1.952, 7.172, 0.916], [0.119, 6.105, 5.494], [0.376, 0.291, 8.933], [3.785, 6.372, 2.627], [9.426, 2.432, 7.44], [9.673, 6.132, 7.813], [0.606, 2.118, 5.27], [0.477, 0.948, 2.398], [7.011, 9.366, 6.776], [7.743, 0.117, 1.882], [2.031, 2.602, 8.079], [10.392, 10.891, 6.362], [2.368, 8.589, 9.691], [7.013, 6.266, 0.271], [3.03, 2.371, 3.094], [3.205, 8.635, 7.083], [9.717, 5.904, 0.919], [1.508, 6.27, 7.868], [8.961, 6.821, 4.001], [8.281, 0.117, 9.487], [9.611, 1.751, 0.48], [0.05, 6.965, 9.826], [9.588, 9.604, 4.069], [4.146, 0.2, 4.003], [6.809, 10.488, 4.597], [6.762, 7.944, 3.081], [7.044, 2.732, 0.875], [9.224, 8.087, 6.115], [4.857, 8.492, 5.016], [1.596, 10.265, 4.079], [4.565, 2.626, 8.984], [1.485, 4.839, 10.461], [7.18, 1.117, 6.763], [3.719, 5.162, 9.147], [9.139, 1.613, 4.234], [4.838, 10.891, 6.517], [1.118, 4.435, 2.192], [3.23, 0.179, 9.078], [8.134, 8.299, 9.578], [4.555, 2.773, 6.249], [2.004, 7.888, 4.96], [10.351, 9.69, 0.124], [4.305, 7.242, 0.125], [9.588, 3.588, 2.345], [5.124, 8.931, 8.831], [2.238, 4.77, 4.601], [7.302, 4.327, 6.628], [1.378, 2.379, 0.059], [0.26, 7.665, 2.729], [8.779, 8.251, 1.339], [0.159, 8.537, 7.773], [6.906, 6.944, 5.684], [6.207, 9.371, 0.406], [6.696, 5.16, 2.47], [6.887, 4.19, 9.622], [6.179, 6.596, 8.339], [4.293, 6.118, 6.32], [9.185, 4.23, 5.027], [4.414, 0.501, 1.405], [4.709, 4.217, 3.832]], "Si": [[6.413, 10.785, 6.164], [3.429, 7.497, 1.531], [0.069, 6.976, 8.203]], "Y": [[4.001, 9.992, 10.715], [5.73, 10.086, 2.596], [9.113, 9.717, 7.864], [8.256, 2.344, 9.622], [0.164, 3.997, 4.128], [5.426, 6.299, 4.137], [5.419, 4.494, 7.815], [8.661, 5.8, 9.767]], "Zr": [[2.615, 0.428, 2.483], [8.708, 5.923, 5.979], [6.052, 4.389, 0.619], [3.212, 9.699, 5.274], [10.877, 7.984, 4.577], [0.322, 1.628, 7.219], [10.791, 3.79, 0.676], [1.849, 9.794, 8.247], [2.843, 3.386, 9.923], [10.776, 7.788, 0.839], [2.439, 6.526, 9.883], [0.36, 0.572, 0.158], [3.047, 4.362, 2.614], [8.258, 2.049, 2.385], [4.779, 2.319, 4.338], [8.235, 9.936, 0.243]]}}, "run_times": ["melt and quench on the learned potential PET-MAD-S 1.6 (with VASP's single points, to correct its pressure), 6 runs (99 to 101 atoms): 5,598 to 6,666 s each on 4 vCPUs (AMD EPYC).", "r²SCAN+rVV10 relaxation in VASP, 6 runs (99 to 101 atoms): 246 to 522 s each on 16 vCPUs (AMD EPYC, Intel Xeon).", "r²SCAN response to a field in VASP, 4 runs (101 atoms): 1,202 to 2,773 s each on 16 vCPUs (AMD EPYC, Intel Xeon).", "r²SCAN+rVV10 force constants in VASP, 4 runs (101 atoms): 478 to 955 s each on 16 vCPUs (AMD EPYC, Intel Xeon).", "r²SCAN+rVV10 elastic constants in VASP, 6 runs (99 to 101 atoms): 704 to 1,336 s each on 16 vCPUs (AMD EPYC, Intel Xeon).", "HSE06 levels in VASP, 4 runs (101 atoms): 219 to 287 s each on 16 vCPUs (AMD EPYC).", "r²SCAN optical spectrum in VASP, 4 runs (101 atoms): 789 to 971 s each on 16 vCPUs (AMD EPYC)."]}